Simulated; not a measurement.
{"material": "amorphous Sn₆₀In₄₀ oxide", "nominal_atomic_percent": {"In": 14.29, "O": 64.29, "Sn": 21.43}, "how_its_cells_were_made": "The learned potential PET-MAD-S 1.6 cooled 6 melts of about 98 atoms (starting temperature 3300 to 3700 K) at 73 to 240 K/ps, with its pressure corrected to DFT's, to 45% of their starting temperature, and then to 300 K in a few ps. VASP, in r²SCAN+rVV10 without spin, then relaxed each glass's atoms and volume at 0 K. Springs kept the hot anions from pairing. So fast a quench leaves more disorder than a real glass has, and the composition may really crystallise or unmix.", "cell": "Number 4 of 6. One cell's values scatter about the glass's.", "atoms_in_the_cell": {"In": 14, "O": 63, "Sn": 21}, "structure": {"method": "A learned potential's quench, last relaxed in r²SCAN+rVV10 by our DFT code.", "cubic_cell_side_angstrom": 10.796, "positions_angstrom": {"In": [[3.87, 2.92, 10.39], [2.21, 1.67, 2.93], [10.5, 6.13, 1.0], [3.63, 10.38, 0.87], [2.95, 6.25, 1.19], [4.1, 1.98, 5.59], [9.3, 1.87, 8.15], [9.44, 4.97, 5.23], [0.17, 10.01, 1.24], [0.18, 5.51, 8.88], [6.64, 9.63, 3.18], [1.87, 0.66, 9.01], [7.75, 4.41, 0.09], [5.41, 6.93, 9.85]], "O": [[0.86, 7.6, 8.07], [0.65, 4.18, 5.16], [3.83, 7.99, 0.04], [2.25, 6.38, 5.73], [2.93, 0.5, 4.62], [8.81, 8.98, 8.04], [4.62, 0.47, 6.94], [8.82, 3.27, 3.98], [5.56, 2.78, 9.09], [5.48, 2.03, 3.97], [6.5, 2.93, 1.1], [7.66, 0.52, 8.01], [3.79, 7.5, 8.13], [8.17, 1.06, 5.21], [3.98, 4.45, 1.01], [7.03, 9.23, 5.24], [9.99, 10.2, 3.19], [2.47, 9.73, 7.96], [10.4, 4.34, 10.59], [1.14, 1.21, 1.22], [7.54, 5.14, 8.91], [10.37, 3.56, 7.69], [3.3, 3.71, 6.42], [10.68, 1.08, 9.49], [7.96, 8.2, 2.37], [8.69, 5.37, 1.74], [10.23, 0.3, 6.75], [2.9, 7.0, 3.15], [8.42, 2.54, 10.0], [9.65, 6.73, 9.86], [10.74, 7.99, 1.87], [0.46, 1.53, 4.22], [7.82, 4.19, 6.31], [7.26, 7.83, 9.95], [5.26, 5.51, 6.08], [9.74, 8.72, 5.48], [2.15, 9.93, 2.39], [4.74, 5.19, 8.75], [4.7, 9.72, 2.58], [1.67, 9.78, 10.49], [6.21, 5.88, 0.74], [0.02, 6.62, 4.33], [1.93, 4.95, 8.09], [8.09, 6.49, 4.43], [5.7, 7.37, 3.5], [1.85, 1.48, 6.97], [1.92, 2.72, 9.74], [7.54, 0.64, 2.63], [1.6, 9.07, 5.21], [6.73, 7.24, 7.29], [5.71, 9.57, 8.57], [8.98, 10.4, 0.24], [5.91, 2.65, 6.53], [4.4, 8.47, 5.43], [6.46, 0.22, 10.51], [3.88, 1.76, 1.57], [1.26, 5.12, 2.08], [3.88, 0.7, 9.84], [9.51, 2.09, 1.6], [1.54, 6.57, 10.47], [3.1, 3.58, 3.62], [9.81, 6.24, 6.98], [6.26, 4.52, 3.47]], "Sn": [[2.21, 8.18, 9.41], [7.05, 2.95, 4.86], [7.06, 6.24, 2.53], [6.31, 7.19, 5.38], [9.61, 8.17, 3.52], [0.51, 7.53, 6.15], [7.79, 1.35, 0.76], [7.75, 9.7, 9.62], [1.38, 3.42, 6.89], [0.13, 2.49, 0.1], [1.86, 5.32, 3.97], [4.96, 3.34, 2.46], [3.22, 8.93, 3.78], [9.35, 1.33, 3.51], [6.23, 4.29, 7.64], [8.47, 10.13, 6.35], [5.63, 0.85, 8.66], [8.38, 6.97, 8.36], [3.55, 5.69, 7.13], [4.27, 9.3, 7.21], [1.09, 0.19, 5.59]]}}, "density": {"method": "The volume that VASP's r²SCAN+rVV10 gave after the learned potential's quench.", "known_error": "It was 4% from the measured density (root mean square) in 45 oxide glasses and dense films.", "g_per_cm3": 6.74}, "thermal_conductivity": {"method": "Calculated by the harmonic theory of Allen and Feldman, in r²SCAN+rVV10 without spin, by our plane-wave PAW DFT code. That relaxed the cell's atoms again at its volume, to 0.003 eV/Å, and found its force constants by perturbation theory, at 500 eV and Γ. They were interpolated to 4×4×4 wavevectors, with the long-ranged forces of the Born charges. A mode's diffusivity sums its couplings to the others by the heat flux, and we gave that sum's delta function a Gaussian's standard deviation of 1.1 meV, which is four spacings of the lower half of the modes. The modes have Bose–Einstein statistics, and the structure is frozen at every temperature. Anharmonicity, the long free paths of sound waves, any electrons' heat and a film's interfaces are left out.", "known_error": "It usually reads low, and it failed its check on films. For about 55 bulk oxide glasses at room temperature, it gave a median 0.8 of the measured value, and 0.65 to 1.1 for eight in ten. About a quarter of those were measured as diffusivities, which we multiplied by our own heat capacities. For 19 oxide and nitride films the median was 0.8 too, but that range was 0.5 to 1.6, and it predicted the changes between one laboratory's films no better than assuming none. In–Zn and In–Ga–Zn oxides read 0.45 to 0.75, and no oxide of Hf or Zr could be checked. Other temperatures are nearly unchecked, and the cold values can be much lower still, as Si₃N₄'s was at 100 K.", "at_300_k_w_per_m_k": 0.788, "along_x_y_and_z_at_300_k_w_per_m_k": [0.774, 0.795, 0.795], "by_temperature_w_per_m_k": {"100 K": 0.428, "150 K": 0.569, "200 K": 0.669, "250 K": 0.739, "300 K": 0.788, "400 K": 0.848, "500 K": 0.881, "600 K": 0.9}}, "dielectric_response": {"method": "Perturbation theory in r²SCAN+rVV10 by our DFT code, on a shifted 2×2×2 mesh, with the ions' part from the harmonic modes at Γ. One soft mode can dominate that part in a cell.", "known_error": "These weren't themselves checked against measurements. In 356 oxide cells both constants were a median 2% above those of a method in VASP, whose static constant erred by about 25% against measured oxides. That one was 1.6 to 1.8 times too high for five of nine films with much La or Zr, and only 0.4 to 0.6 of the four highest measured constants, those of Nb₂O₅, SrTa₂O₆, LaLuO₃ and a bismuth borate.", "electronic_dielectric_constant": 4.39, "static_dielectric_constant": 15.7, "mean_born_charges_e": {"In": 3.38, "O": -2.1, "Sn": 4.05}}, "notes_on_the_results": {"remarks": ["1 of the 6 melts showed Bragg peaks at first, and ended amorphous only when cooled again, faster."]}, "run_times": ["r²SCAN+rVV10 relaxation, perturbation theory with a field and Allen–Feldman sums in our DFT code (98 atoms): 541 s on 16 vCPUs (AMD EPYC)."]}